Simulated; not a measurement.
{"formula": "Ta3RuB7", "space_group": "Cmcm", "property": "orbital make-up of the electronic states", "method": {"name": "r²SCAN, with Löwdin's projections of the states", "program": "our DFT code", "known_error": "In our tests on 61 crystals, our DFT code and VASP agreed within 0.05 eV on a centre and 1 point on a share nine times in ten, but another choice of orbitals often changes a share by 10 to 60% of itself, and typically moves a centre by 0.1 eV, or by 0.3 for an early metal's d and 0.7 for a metal's p."}, "notes": ["Our DFT code projects the states on free atoms' orbitals, made orthogonal by Löwdin's method, and our own script averages over energy, so counts and shares are approximate.", "A shell's centre is the mean energy of the middle 80% of its filled states, over all its element's atoms, and its marks are the means around their 10% and 90% points. Its count includes its share of the bonds, so a formally empty shell has one too.", "Energies are from the Fermi level, and states are counted down to −12 eV, or −17 for Ta 5d and B 2p. A shell may have gaps between its marks, so its centre is a mean and needn't be a level. Weight in a distant band can pull a mark far out, and the centre too.", "Densities of states are of both spins, and are converged to about 5%, except beside narrow peaks and in dips. Those at the Fermi level are averaged over about 0.1 eV, so beside a steep edge they take in its tail.", "The rest of the states lies in shells that aren't named, such as most elements' outer s, or in no orbital, as between the atoms. Most metals' empty p shells aren't projected on, so their neighbours' counts and shares take in part of that weight.", "These states are calculated without spin–orbit coupling, which would split Ta 5d."], "values": {"filled_shells": {"Ta 5d": {"electrons_per_atom": 3.9, "centre_eV": -4.53, "lower_mark_eV": -9.7, "upper_mark_eV": -1.0}, "Ru 4d": {"electrons_per_atom": 7.0, "centre_eV": -4.39, "lower_mark_eV": -8.3, "upper_mark_eV": -1.1}, "B 2p": {"electrons_per_atom": 2.5, "centre_eV": -6.47, "lower_mark_eV": -11.3, "upper_mark_eV": -2.9}}, "states_at_the_fermi_level_per_eV_per_atom": 0.21, "mean_states_per_eV_per_atom_in_ranges_from_the_fermi_level": {"−1.5 to 0 eV": 0.23, "−0.3 to 0 eV": 0.2, "0 to 0.3 eV": 0.25, "0 to 1.5 eV": 0.34}, "shares_at_the_fermi_level_percent": {"Ta 5d": 51, "B 2p": 27, "Ru 4d": 18, "the rest": 5}, "states_at_the_fermi_level_per_eV_per_atom_of_its_element": {"Ta 5d": 0.38, "Ru 4d": 0.4, "B 2p": 0.086}}, "structure": {"cell": {"a": 3.242, "b": 14.362, "c": 8.869}, "sites": [["Ta", "4c", 0, 0.2487, 0.25], ["Ta", "8f", 0, 0.3911, 0.5549], ["Ru", "4c", 0, 0.4511, 0.25], ["B", "4c", 0, 0.0734, 0.25], ["B", "8f", 0, 0.0136, 0.5914], ["B", "8f", 0, 0.1346, 0.6492], ["B", "8f", 0, 0.2281, 0.5344]], "relaxed_in": "r²SCAN", "starting_structure": "a calculated one from the Alexandria database"}, "ground_state": {"method": "r²SCAN", "program": "our DFT code", "energy_above_hull_meV_per_atom": 113, "magnetic_order": "none"}, "notes_on_the_results": {"notes": ["Within 1.5 eV of the Fermi level the density of states, per eV and atom and averaged over about 0.1 eV, is highest (0.45) at the upper end of that range. Within 1.5 eV of the Fermi level it is lowest (0.18) at −0.30 eV."]}, "run_times": {"this_property": ["Our DFT code, r²SCAN single point with density of states (22 atoms, 484 k-points, 3,528-point k-mesh for the density of states): 1.7 min on 16 vCPUs (Intel Xeon)."]}}